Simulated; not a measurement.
{"series": "A molecule breaks one of a surface atom's bonds (the proton's relay: none; the surface: Si(100)-(2×1), with one Cl on each dimer atom; the site: 1; the bond: to *SiCl (a dimer bond); the atom's end groups: Cl; the atom's bonds to the solid: 3)", "what_changes": "the etchant", "about": "These values are gathered from the members' own records, and the series may have further members that aren't given here. A pair of members is compared in the methods that have both. The methods disagree on it if two put it in opposite orders, each by more than any stated margin, and it's otherwise too close to tell if one is within that margin. Signs are counted likewise. A percentage is null where the mean size is within the margin. Agreement between methods doesn't show that they're right.", "quantities": [{"quantity": "the barrier from the lowest earlier minimum on the surface to the saddle, in eV", "methods_and_checks": [{"for": ["Br₂", "ClF", "FNO", "HF", "H₂O", "NF₃"], "about": "Plane-wave PAW DFT on slabs in VASP 6.6.1, with no zero-point terms. A learned potential proposed the structures, r²SCAN+rVV10 converged them, and any other method is a single point on those. Where 17 saddles from the same search were set against experiments, mostly for small molecules on silicon and metals, r²SCAN+rVV10's energy from the gas was off by 0.38 eV on average (70% of their mean size), and too low in 16. Against seven measured activation energies of eliminations from silanes, halodisilanes and germanes in the gas, r²SCAN+rVV10 with zero-point terms was off by 0.18 eV on average (8%), and missed our mark on the changes between like reactions (0.28 eV off, or about 100% of their mean size). On those molecules ωB97M-V (7%) and CCSD(T) (5%) met our marks. The highest step of one atom's removal didn't predict the measured activation energies of eight whole etches of Si and SiO₂, and missed our mark. Three of those, all by halogens or their atoms, had a stage for which no path to a stable product was found, and the other five were off by 0.8 eV on average (about 80%). These checks, and any counts of repeated searches, are from calculations in our DFT code, another code. The quickest 26 of 28 steps that were searched afresh in both codes had the same sort of outcome, though in one a search found only a part of the path. Their r²SCAN+rVV10 barriers and other energies differed by a mean 0.018 eV (under 2%), and by at most 0.05 eV but for two reaction energies (0.13 and 0.28 eV), whose searches probably found different products. The other 2 weren't compared. RPBE has no dispersion term, so can put a state that dispersion binds, as it does a large adsorbed molecule, far too high. The methods' agreement is therefore also counted without it. A value “on a cluster” is a hybrid's on the slab, corrected to the named method on a cluster that is cut from it, and so isn't independent of that hybrid's."}, {"for": ["ClF₃"], "about": "Plane-wave PAW DFT on slabs in VASP 6.6.1, with no zero-point terms. A learned potential proposed the structures, r²SCAN+rVV10 converged them, and any other method is a single point on those. Where 17 saddles from the same search were set against experiments, mostly for small molecules on silicon and metals, r²SCAN+rVV10's energy from the gas was off by 0.38 eV on average (70% of their mean size), and too low in 16. Against seven measured activation energies of eliminations from silanes, halodisilanes and germanes in the gas, r²SCAN+rVV10 with zero-point terms was off by 0.18 eV on average (8%), and missed our mark on the changes between like reactions (0.28 eV off, or about 100% of their mean size). On those molecules ωB97M-V (7%) and CCSD(T) (5%) met our marks. The highest step of one atom's removal didn't predict the measured activation energies of eight whole etches of Si and SiO₂, and missed our mark. Three of those, all by halogens or their atoms, had a stage for which no path to a stable product was found, and the other five were off by 0.8 eV on average (about 80%). These checks, and any counts of repeated searches, are from calculations in our DFT code, another code. The quickest 26 of 28 steps that were searched afresh in both codes had the same sort of outcome, though in one a search found only a part of the path. Their r²SCAN+rVV10 barriers and other energies differed by a mean 0.018 eV (under 2%), and by at most 0.05 eV but for two reaction energies (0.13 and 0.28 eV), whose searches probably found different products. The other 2 weren't compared. RPBE has no dispersion term, so can put a state that dispersion binds, as it does a large adsorbed molecule, far too high. The methods' agreement is therefore also counted without it."}]}, {"quantity": "the largest rise on the whole way from the reactants to the products, any desorption included, in eV", "methods_and_checks": [{"for": ["Br₂", "ClF", "FNO", "HF", "H₂O", "NF₃"], "about": "Plane-wave PAW DFT on slabs in VASP 6.6.1, with no zero-point terms. A learned potential proposed the structures, r²SCAN+rVV10 converged them, and any other method is a single point on those. Where 17 saddles from the same search were set against experiments, mostly for small molecules on silicon and metals, r²SCAN+rVV10's energy from the gas was off by 0.38 eV on average (70% of their mean size), and too low in 16. Against seven measured activation energies of eliminations from silanes, halodisilanes and germanes in the gas, r²SCAN+rVV10 with zero-point terms was off by 0.18 eV on average (8%), and missed our mark on the changes between like reactions (0.28 eV off, or about 100% of their mean size). On those molecules ωB97M-V (7%) and CCSD(T) (5%) met our marks. The highest step of one atom's removal didn't predict the measured activation energies of eight whole etches of Si and SiO₂, and missed our mark. Three of those, all by halogens or their atoms, had a stage for which no path to a stable product was found, and the other five were off by 0.8 eV on average (about 80%). These checks, and any counts of repeated searches, are from calculations in our DFT code, another code. The quickest 26 of 28 steps that were searched afresh in both codes had the same sort of outcome, though in one a search found only a part of the path. Their r²SCAN+rVV10 barriers and other energies differed by a mean 0.018 eV (under 2%), and by at most 0.05 eV but for two reaction energies (0.13 and 0.28 eV), whose searches probably found different products. The other 2 weren't compared. RPBE has no dispersion term, so can put a state that dispersion binds, as it does a large adsorbed molecule, far too high. The methods' agreement is therefore also counted without it. A value “on a cluster” is a hybrid's on the slab, corrected to the named method on a cluster that is cut from it, and so isn't independent of that hybrid's."}, {"for": ["ClF₃"], "about": "Plane-wave PAW DFT on slabs in VASP 6.6.1, with no zero-point terms. A learned potential proposed the structures, r²SCAN+rVV10 converged them, and any other method is a single point on those. Where 17 saddles from the same search were set against experiments, mostly for small molecules on silicon and metals, r²SCAN+rVV10's energy from the gas was off by 0.38 eV on average (70% of their mean size), and too low in 16. Against seven measured activation energies of eliminations from silanes, halodisilanes and germanes in the gas, r²SCAN+rVV10 with zero-point terms was off by 0.18 eV on average (8%), and missed our mark on the changes between like reactions (0.28 eV off, or about 100% of their mean size). On those molecules ωB97M-V (7%) and CCSD(T) (5%) met our marks. The highest step of one atom's removal didn't predict the measured activation energies of eight whole etches of Si and SiO₂, and missed our mark. Three of those, all by halogens or their atoms, had a stage for which no path to a stable product was found, and the other five were off by 0.8 eV on average (about 80%). These checks, and any counts of repeated searches, are from calculations in our DFT code, another code. The quickest 26 of 28 steps that were searched afresh in both codes had the same sort of outcome, though in one a search found only a part of the path. Their r²SCAN+rVV10 barriers and other energies differed by a mean 0.018 eV (under 2%), and by at most 0.05 eV but for two reaction energies (0.13 and 0.28 eV), whose searches probably found different products. The other 2 weren't compared. RPBE has no dispersion term, so can put a state that dispersion binds, as it does a large adsorbed molecule, far too high. The methods' agreement is therefore also counted without it."}]}, {"quantity": "the saddle's energy from the gas, in eV", "methods_and_checks": [{"for": ["Br₂", "ClF", "FNO", "HF", "H₂O", "NF₃"], "about": "Plane-wave PAW DFT on slabs in VASP 6.6.1, with no zero-point terms. A learned potential proposed the structures, r²SCAN+rVV10 converged them, and any other method is a single point on those. Where 17 saddles from the same search were set against experiments, mostly for small molecules on silicon and metals, r²SCAN+rVV10's energy from the gas was off by 0.38 eV on average (70% of their mean size), and too low in 16. Against seven measured activation energies of eliminations from silanes, halodisilanes and germanes in the gas, r²SCAN+rVV10 with zero-point terms was off by 0.18 eV on average (8%), and missed our mark on the changes between like reactions (0.28 eV off, or about 100% of their mean size). On those molecules ωB97M-V (7%) and CCSD(T) (5%) met our marks. The highest step of one atom's removal didn't predict the measured activation energies of eight whole etches of Si and SiO₂, and missed our mark. Three of those, all by halogens or their atoms, had a stage for which no path to a stable product was found, and the other five were off by 0.8 eV on average (about 80%). These checks, and any counts of repeated searches, are from calculations in our DFT code, another code. The quickest 26 of 28 steps that were searched afresh in both codes had the same sort of outcome, though in one a search found only a part of the path. Their r²SCAN+rVV10 barriers and other energies differed by a mean 0.018 eV (under 2%), and by at most 0.05 eV but for two reaction energies (0.13 and 0.28 eV), whose searches probably found different products. The other 2 weren't compared. RPBE has no dispersion term, so can put a state that dispersion binds, as it does a large adsorbed molecule, far too high. The methods' agreement is therefore also counted without it. A value “on a cluster” is a hybrid's on the slab, corrected to the named method on a cluster that is cut from it, and so isn't independent of that hybrid's."}, {"for": ["ClF₃"], "about": "Plane-wave PAW DFT on slabs in VASP 6.6.1, with no zero-point terms. A learned potential proposed the structures, r²SCAN+rVV10 converged them, and any other method is a single point on those. Where 17 saddles from the same search were set against experiments, mostly for small molecules on silicon and metals, r²SCAN+rVV10's energy from the gas was off by 0.38 eV on average (70% of their mean size), and too low in 16. Against seven measured activation energies of eliminations from silanes, halodisilanes and germanes in the gas, r²SCAN+rVV10 with zero-point terms was off by 0.18 eV on average (8%), and missed our mark on the changes between like reactions (0.28 eV off, or about 100% of their mean size). On those molecules ωB97M-V (7%) and CCSD(T) (5%) met our marks. The highest step of one atom's removal didn't predict the measured activation energies of eight whole etches of Si and SiO₂, and missed our mark. Three of those, all by halogens or their atoms, had a stage for which no path to a stable product was found, and the other five were off by 0.8 eV on average (about 80%). These checks, and any counts of repeated searches, are from calculations in our DFT code, another code. The quickest 26 of 28 steps that were searched afresh in both codes had the same sort of outcome, though in one a search found only a part of the path. Their r²SCAN+rVV10 barriers and other energies differed by a mean 0.018 eV (under 2%), and by at most 0.05 eV but for two reaction energies (0.13 and 0.28 eV), whose searches probably found different products. The other 2 weren't compared. RPBE has no dispersion term, so can put a state that dispersion binds, as it does a large adsorbed molecule, far too high. The methods' agreement is therefore also counted without it."}], "agreement": {"margin": 0.03, "all methods but RPBE and ωB97M-V on a cluster": {"on_each_pair's_order": {"agree": 14, "disagree": 0, "too_close_to_tell": 1}}, "all methods": {"on_each_pair's_order": {"agree": 13, "disagree": 1, "too_close_to_tell": 1}}, "HSE06-D3(BJ) against r²SCAN+rVV10": {"on_each_pair's_order": {"agree": 14, "disagree": 0, "too_close_to_tell": 1}, "mean_difference": 0.215, "mean_absolute_difference_as_percent_of_the_mean_size": 31.4}, "rev-vdW-DF2 against r²SCAN+rVV10": {"on_each_pair's_order": {"agree": 15, "disagree": 0}, "mean_difference": -0.0567, "mean_absolute_difference_as_percent_of_the_mean_size": 10.7}, "RPBE against r²SCAN+rVV10": {"on_each_pair's_order": {"agree": 14, "disagree": 1}, "mean_difference": 0.787, "mean_absolute_difference_as_percent_of_the_mean_size": 114.8}, "ωB97M-V on a cluster against r²SCAN+rVV10": {"on_each_pair's_order": {"agree": 10, "disagree": 0}, "mean_difference": 0.194, "mean_absolute_difference_as_percent_of_the_mean_size": 27.4}}}, {"quantity": "the adsorption energy, in eV"}, {"quantity": "the reaction energy, in eV", "methods_and_checks": [{"for": ["Br₂", "ClF", "FNO", "HF", "H₂O", "NF₃"], "about": "Plane-wave PAW DFT on slabs in VASP 6.6.1, with no zero-point terms. A learned potential proposed the structures, r²SCAN+rVV10 converged them, and any other method is a single point on those. Where 17 saddles from the same search were set against experiments, mostly for small molecules on silicon and metals, r²SCAN+rVV10's energy from the gas was off by 0.38 eV on average (70% of their mean size), and too low in 16. Against seven measured activation energies of eliminations from silanes, halodisilanes and germanes in the gas, r²SCAN+rVV10 with zero-point terms was off by 0.18 eV on average (8%), and missed our mark on the changes between like reactions (0.28 eV off, or about 100% of their mean size). On those molecules ωB97M-V (7%) and CCSD(T) (5%) met our marks. The highest step of one atom's removal didn't predict the measured activation energies of eight whole etches of Si and SiO₂, and missed our mark. Three of those, all by halogens or their atoms, had a stage for which no path to a stable product was found, and the other five were off by 0.8 eV on average (about 80%). These checks, and any counts of repeated searches, are from calculations in our DFT code, another code. The quickest 26 of 28 steps that were searched afresh in both codes had the same sort of outcome, though in one a search found only a part of the path. Their r²SCAN+rVV10 barriers and other energies differed by a mean 0.018 eV (under 2%), and by at most 0.05 eV but for two reaction energies (0.13 and 0.28 eV), whose searches probably found different products. The other 2 weren't compared. RPBE has no dispersion term, so can put a state that dispersion binds, as it does a large adsorbed molecule, far too high. The methods' agreement is therefore also counted without it. A value “on a cluster” is a hybrid's on the slab, corrected to the named method on a cluster that is cut from it, and so isn't independent of that hybrid's."}, {"for": ["ClF₃"], "about": "Plane-wave PAW DFT on slabs in VASP 6.6.1, with no zero-point terms. A learned potential proposed the structures, r²SCAN+rVV10 converged them, and any other method is a single point on those. Where 17 saddles from the same search were set against experiments, mostly for small molecules on silicon and metals, r²SCAN+rVV10's energy from the gas was off by 0.38 eV on average (70% of their mean size), and too low in 16. Against seven measured activation energies of eliminations from silanes, halodisilanes and germanes in the gas, r²SCAN+rVV10 with zero-point terms was off by 0.18 eV on average (8%), and missed our mark on the changes between like reactions (0.28 eV off, or about 100% of their mean size). On those molecules ωB97M-V (7%) and CCSD(T) (5%) met our marks. The highest step of one atom's removal didn't predict the measured activation energies of eight whole etches of Si and SiO₂, and missed our mark. Three of those, all by halogens or their atoms, had a stage for which no path to a stable product was found, and the other five were off by 0.8 eV on average (about 80%). These checks, and any counts of repeated searches, are from calculations in our DFT code, another code. The quickest 26 of 28 steps that were searched afresh in both codes had the same sort of outcome, though in one a search found only a part of the path. Their r²SCAN+rVV10 barriers and other energies differed by a mean 0.018 eV (under 2%), and by at most 0.05 eV but for two reaction energies (0.13 and 0.28 eV), whose searches probably found different products. The other 2 weren't compared. RPBE has no dispersion term, so can put a state that dispersion binds, as it does a large adsorbed molecule, far too high. The methods' agreement is therefore also counted without it."}], "agreement": {"margin": 0.03, "all methods but RPBE and ωB97M-V on a cluster": {"on_each_pair's_order": {"agree": 20, "disagree": 1}}, "all methods": {"on_each_pair's_order": {"agree": 19, "disagree": 2}}, "HSE06-D3(BJ) against r²SCAN+rVV10": {"on_each_pair's_order": {"agree": 20, "disagree": 1}, "mean_difference": 0.203, "mean_absolute_difference_as_percent_of_the_mean_size": 10.2}, "rev-vdW-DF2 against r²SCAN+rVV10": {"on_each_pair's_order": {"agree": 20, "disagree": 0, "too_close_to_tell": 1}, "mean_difference": 0.206, "mean_absolute_difference_as_percent_of_the_mean_size": 10.0}, "RPBE against r²SCAN+rVV10": {"on_each_pair's_order": {"agree": 20, "disagree": 1}, "mean_difference": 1.38, "mean_absolute_difference_as_percent_of_the_mean_size": 67.0}}}]}